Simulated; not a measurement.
{"formula": "FePaGe2O8", "space_group": "I-4m2", "property": "magnetic ordering temperature, exchange couplings and magnons", "method": {"name": "r²SCAN+U (U = 2.5 eV on Fe) fit to collinear orders' energies, with a classical Monte Carlo", "program": "The DFT code and UppASD 6.0.2", "known_error": "On oxides and fluorides with a U it was mostly too low, and came within a quarter of the measured ordering temperature for 7 of 9 in our first test but only 1 of 11 in a second, where it gave 0.1 to 2 times the measured one, and it was far too high for a ferromagnetic iodide."}, "notes": ["The couplings are from the energies of collinear orders, with the relaxed crystal held. 6 runs were made, in cells of up to 24 atoms. The k-meshes have 32 to 36 points.", "They are fitted to E = −Σ J e·e over pairs of unit vectors, so a positive J favours parallel spins. There are 3 couplings, out to 6.7 Å, which take in those of longer bonds. They have as many terms as there are energies, so nothing tests the fit.", "The magnons are from linear spin-wave theory without anisotropy.", "The Curie–Weiss temperature is much rougher than an ordering temperature, and can have the wrong sign where couplings compete.", "A coupling's neighbours are the number of such pairs that an atom of its first site has, on average.", "With the same couplings, quantum spins S would have mean-field and Curie–Weiss temperatures (S + 1)/S times as large as these classical ones.", "With a U the couplings and magnons may still be too strong. Classical spins order too low, which can hide that in the temperature.", "The values leave out spin–orbit coupling.", "The remaining notes are on the crystal's structure and ground state.", "Few compounds of Pa have been made, so a missing competing phase is likelier than usual.", "In our tests on oxides, the gap in r²SCAN with a U missed measured ones by 0.5 eV on average, and was about as often too wide as too narrow.", "With spin–orbit coupling a gap in r²SCAN+U is usually too narrow, so it needn't be nearer the real one than the gap without.", "r²SCAN+U can choose the wrong magnetic order, or give one to a crystal that really has none."], "values": {"neel_temperature_K": null, "mean_field_temperature_K": 59, "curie_weiss_temperature_K": -54, "model_keeps_the_order": true, "magnon_bandwidth_meV": 6.3, "fastest_magnon_speed_km_per_s": 4.4, "slowest_magnon_speed_km_per_s": 0.4, "mean_spins_with_what_they_induce_μB": {"Fe": 5.0}, "chief_couplings": [{"pair": "Fe–Fe", "distance_Å": 5.75, "neighbours": 8, "spins": "half opposed", "J_meV": 0.15}, {"pair": "Fe–Fe", "distance_Å": 6.42, "neighbours": 2, "spins": "parallel", "J_meV": 0.04}, {"pair": "Fe–Fe", "distance_Å": 6.75, "neighbours": 4, "spins": "opposed", "J_meV": -3.79}]}, "structure": {"cell": {"a": 6.745, "c": 6.416}, "sites": [["Fe", "2a", 0, 0, 0], ["Pa", "2c", 0, 0.5, 0.25], ["Ge", "2b", 0, 0, 0.5], ["Ge", "2d", 0, 0.5, 0.75], ["O", "8i", 0.1856, 0, 0.6865], ["O", "8i", 0.305, 0, 0.0657]], "relaxed_in": "r²SCAN+U (U = 2.5 eV on Fe)", "starting_structure": "a calculated one from the Alexandria database"}, "ground_state": {"method": "r²SCAN+U", "program": "dft", "energy_above_hull_meV_per_atom": 127, "magnetic_order": "antiferromagnetic"}, "notes_on_the_results": {"notes": ["All of one atom's couplings add up to: Fe +15.2 meV. In such a sum each counts as positive where it favours this order. In the model, parallel spins lie 15 meV per spin above this order, with the structure held.", "In the model this order is stable against every small turn, so no spiral, canting or other order lies lower.", "In a classical Monte Carlo (UppASD) it orders at 29 K, against 59 K in mean field. In one direction the order has next to no stiffness, so the Monte Carlo's figure depends much on the shape of the sample that was simulated, and isn't given as a value."]}, "run_times": {"this_property": ["r²SCAN+U single point, 6 runs (24 atoms, spin-polarised): from 47 s (36 k-points) to 1.9 min (32 k-points) on 4 vCPUs (Intel Xeon), summing to 8.9 min.", "UppASD, classical Heisenberg Monte Carlo temperature scan with the model's ground state and spin waves (2 spins and 14 couplings per cell, supercells of some thousands of spins): 27 s on 16 vCPUs (AMD EPYC).", "Together these used 43 vCPU-minutes."]}}